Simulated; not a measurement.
{"formula": "Rb3NaTl2Cl6", "space_group": "C2/m", "property": "orbital make-up of the electronic states", "method": {"name": "r²SCAN+rVV10, with Löwdin's projections of the states", "program": "our DFT code", "known_error": "In our tests on 61 crystals, our DFT code and VASP agreed within 0.05 eV on a centre and 1 point on a share nine times in ten, but another choice of orbitals often changes a share by 10 to 60% of itself, and typically moves a centre by 0.1 eV, or by 0.3 for an early metal's d and 0.7 for a metal's p."}, "notes": ["Our DFT code projects the states on free atoms' orbitals, made orthogonal by Löwdin's method, and our own script averages over energy, so counts and shares are approximate.", "A shell's centre is the mean energy of the middle 80% of its filled states, over all its element's atoms, and its marks are the means around their 10% and 90% points. Its count includes its share of the bonds, so a formally empty shell has one too.", "Energies are from the valence-band top, and states are counted down to −17 eV. A shell may have gaps between its marks, so its centre is a mean and needn't be a level. Weight in a distant band can pull a mark far out, and the centre too.", "The shares of the highest filled and the lowest empty state are means over any states that are degenerate with them. Those within 0.3 eV can differ, since a flatter band nearby can outweigh that state.", "The rest of the states lies in shells that aren't named, such as most elements' outer s, or in no orbital, as between the atoms. Most metals' empty p shells aren't projected on, so their neighbours' counts and shares take in part of that weight.", "These states are calculated without spin–orbit coupling, which would split Rb 4p and Tl 6p.", "The remaining notes are on the crystal's structure and ground state.", "Without spin–orbit coupling, the gap in r²SCAN+rVV10 of a halide of Tl or Pb is typically about 10% too narrow.", "With spin–orbit coupling a gap in r²SCAN+rVV10 is usually too narrow, so it needn't be nearer the real one than the gap without."], "structure": {"cell": {"a": 7.825, "b": 13.485, "c": 7.663, "beta": 109.89}, "sites": [["Rb", "2a", 0, 0, 0], ["Rb", "4g", 0, 0.3255, 0], ["Na", "2d", 0, 0.5, 0.5], ["Tl", "4h", 0, 0.164, 0.5], ["Cl", "4i", 0.27, 0, 0.7368], ["Cl", "8j", 0.2303, 0.3451, 0.7289]], "relaxed_in": "r²SCAN+rVV10", "starting_structure": "a calculated one from the Alexandria database"}, "values": {"filled_shells": {"Rb 4p": {"electrons_per_atom": 6.0, "centre_eV": -9.26, "lower_mark_eV": -9.4, "upper_mark_eV": -9.2}, "Tl 6s": {"electrons_per_atom": 1.9, "centre_eV": -2.94, "lower_mark_eV": -4.1, "upper_mark_eV": -0.1}, "Tl 6p": {"electrons_per_atom": 0.8, "centre_eV": null, "lower_mark_eV": null, "upper_mark_eV": -1.5}, "Cl 3p": {"electrons_per_atom": 5.7, "centre_eV": -1.52, "lower_mark_eV": -2.4, "upper_mark_eV": -0.8}}, "shares_within_0.3_eV_of_the_valence_band_top_percent": {"Cl 3p": 66, "Tl 6s": 31, "the rest": 3}, "shares_within_0.3_eV_of_the_conduction_band_bottom_percent": {"Tl 6p": 62, "Cl 3p": 6, "the rest": 32}, "shares_of_the_highest_filled_state_percent": {"Cl 3p": 66, "Tl 6s": 32, "the rest": 1}, "shares_of_the_lowest_empty_state_percent": {"Tl 6p": 59, "Cl 3p": 5, "the rest": 36}}, "ground_state": {"method": "r²SCAN+rVV10", "program": "our DFT code", "energy_above_hull_meV_per_atom": 37, "magnetic_order": "none"}, "notes_on_the_results": {"notes": ["Part of Tl 6p lies far down, among the s bands, which pull its lower mark down to −13.8 eV, and can pull its centre too, which comes out at −4.09 eV, so neither is given as a value.", "The highest energy at which Rb 4p holds most of the states is −9.11 eV, and the next band begins 5.00 eV above that."]}, "run_times": {"this_property": ["Our DFT code, r²SCAN+rVV10 single point with density of states (12 atoms, 4×4×4 k-mesh, 648-point k-mesh for the density of states): 72 s on 16 vCPUs (Intel Xeon)."]}}